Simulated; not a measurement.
{"material": "amorphous SiO₂/largely crystalline HfO₂ with an oxide layer of 50% Ca and 50% V", "family": "dipole layers between amorphous silica and largely crystalline hafnia", "design": {"dopant": "V", "codopant": "Ca", "share": 50}, "added_cations_1e14_per_cm2": {"Ca": 3.63, "V": 3.63}, "method": "Learned potentials made this structure. NEP89 quenched the two films, and PET-MAD relaxed them, and then, with every mass set to 25 u, melted the middle of the stack at 5000 K, held it at 3200 K for 4.5 ps, cooled it to 1400 K in 9 ps and then to 100 K, and relaxed it. r²SCAN at 500 eV (PAW, Γ point, dipole correction) then relaxed it for up to 12 steps, towards 0.12 eV/Å. Atoms tagged 0 stayed where the potentials put them, and those tagged 2 moved as one body. The undoped stacks' and crystalline oxides' values were calculated beforehand in the DFT code, with the same PAW files. A threshold shift is the vacuum step of a blank, which is the same stack with a layer of HfO₂, less this stack's.", "check_against_measurements": "This method missed its check: for six elements, differences between mean shifts were 0.32 V off, where 0.25 was allowed and predicting no change gives 0.44. That supports a large change's direction, and not its size. The other quantities are unchecked. No measured shift was compared for Ca. No measured shift was compared for V.", "limits": "There is no silicon channel, gate metal or fixed charge, and the layer was put at the interface by hand. The potentials have no explicit long-range electrostatics. PET-MAD's energies favour large dipoles more than r²SCAN's do, so it probably exaggerates differences between layers. The slab's free faces can set its gap. The melt's height is fixed by an assumed volume for each oxide, which the added thickness mostly repeats.", "note": "This is one small glass. Its step scatters from glass to glass by 0.6 to 1.2 V, depending on the layer, so only the mean of many is a prediction. A state's shares are as the DFT code divides it among the atoms, and another division would give other shares.", "zero_of_the_shifts": "The blank only adds HfO₂ to HfO₂, which should shift nothing, yet its vacuum step lies 0.26 ± 0.05 V from that of the stack with no layer, for an unknown cause. So the zero of these shifts is unsure by about that much, and those from the blank were mostly more negative than the measured ones.", "threshold_shift_of_all_cells_V": {"mean": -0.454, "standard_error": 0.074, "cells": 126, "mean_from_the_stack_with_no_layer": -0.197}, "r2SCAN": {"vacuum_step_hafnia_less_silica_eV": -0.101, "slab_gap_eV": 2.3, "highest_filled_state_shares": {"Si": 0.0, "O": 0.96, "Hf": 0.04, "V": 0.0, "Ca": 0.0}, "lowest_empty_state_shares": {"Si": 0.01, "O": 0.26, "Hf": 0.01, "V": 0.71, "Ca": 0.01}, "threshold_shift_V": -1.427, "largest_force_left_eV_per_angstrom": 0.077, "dopants": {"Ca": {"effective_coordination_number": 5.08, "oxygen_bond_angstrom": 2.339, "share_of_its_oxygens_on_Si": 0.59, "share_of_its_oxygens_on_Hf": 0.41}, "V": {"effective_coordination_number": 3.77, "oxygen_bond_angstrom": 1.713, "share_of_its_oxygens_on_Si": 0.24, "share_of_its_oxygens_on_Hf": 0.53}}, "Si_O_Si_bridges": 41, "oxygens_on_one_Si": 13, "O_O_bonds": 0}, "structure_from_the_learned_potentials": {"cell_angstrom": [10.5, 10.5, 29.0], "elements": "Si O O O O O O O O O Si O Si O O Si Si Si O O O O Si O O O O O Si O O Si O O O Si Si O O O O O O O O Si O Si O O Si Si Si O Si Si Si Si O O Si O O Si O O O Si O O Si O O O Hf Hf Hf O O Hf Hf O O O O Hf O O O Hf O O Hf O O O Hf O O Hf Hf Hf O Hf O O O O Hf O Hf O O O Hf Hf O O O O Hf O Hf O Hf O O O O Hf O O O O O O O Hf O O O O Hf Hf O O O O O V O O O O O O V Ca V Ca Ca O O Ca V O", "tags": "1011111110001011000010010010010011111100010010001011111110001100110001112112111111112222111212121212212112212222211121222121221212221121112112221111111111111111111111", "positions_angstrom": [[5.371, 0.612, 12.204], [1.604, 3.578, 8.454], [9.147, 1.759, 9.087], [0.662, 2.602, 10.67], [7.372, 5.439, 12.094], [8.376, 9.79, 9.76], [0.747, 4.086, 14.409], [6.152, 4.697, 9.914], [2.828, 9.442, 9.887], [5.848, 6.997, 8.817], [1.526, 3.075, 6.921], [8.261, 9.441, 5.19], [9.534, 2.47, 10.453], [1.726, 1.472, 6.856], [3.113, 2.452, 16.815], [0.218, 8.114, 14.953], [8.939, 3.014, 5.836], [4.393, 4.19, 6.863], [9.164, 0.213, 7.313], [5.529, 4.785, 5.805], [4.996, 0.264, 10.63], [5.599, 0.946, 6.019], [9.341, 0.075, 5.696], [0.992, 6.663, 14.878], [7.541, 5.536, 7.374], [2.897, 3.779, 6.258], [4.272, 1.574, 12.916], [0.413, 10.182, 5.434], [8.28, 0.438, 8.634], [1.077, 8.865, 13.748], [4.138, 5.215, 8.096], [7.196, 8.347, 5.822], [2.925, 3.757, 10.968], [8.044, 9.533, 12.452], [0.954, 7.401, 9.479], [1.793, 5.362, 14.299], [1.672, 8.668, 9.079], [1.927, 0.489, 12.681], [1.435, 9.415, 7.674], [3.192, 10.084, 5.785], [8.231, 4.339, 5.133], [4.944, 8.11, 18.12], [5.116, 2.912, 7.559], [6.744, 0.899, 8.348], [8.178, 6.372, 9.676], [7.1, 5.345, 5.815], [7.702, 2.66, 6.86], [7.386, 6.855, 8.318], [10.497, 9.63, 11.444], [7.171, 6.848, 5.134], [2.078, 2.867, 9.848], [5.002, 5.737, 9.355], [0.599, 10.164, 12.889], [5.506, 9.754, 13.115], [3.873, 0.141, 9.478], [7.634, 5.08, 10.556], [8.942, 10.022, 11.258], [1.708, 10.411, 6.417], [7.702, 8.119, 7.352], [9.097, 1.572, 5.044], [6.236, 5.531, 13.267], [4.795, 5.056, 12.587], [4.488, 10.1, 8.014], [6.295, 1.896, 7.157], [2.972, 1.537, 9.492], [9.126, 8.226, 14.68], [5.653, 8.899, 5.84], [4.717, 10.113, 6.405], [10.487, 3.394, 6.347], [10.026, 0.519, 13.775], [3.452, 5.187, 11.7], [3.893, 6.15, 10.473], [4.636, 5.958, 23.955], [10.044, 2.488, 16.31], [7.07, 4.619, 16.455], [6.074, 9.461, 22.429], [7.162, 8.815, 14.29], [8.221, 2.435, 19.974], [2.674, 4.646, 18.971], [9.566, 0.886, 19.912], [4.164, 7.86, 20.066], [5.216, 0.797, 18.079], [7.791, 0.705, 18.264], [8.308, 5.966, 20.175], [2.194, 5.96, 23.904], [0.824, 2.46, 22.423], [9.886, 9.46, 23.955], [4.96, 0.711, 22.137], [6.908, 9.008, 16.343], [6.647, 2.421, 18.621], [0.159, 9.461, 20.301], [10.209, 7.71, 22.141], [6.561, 9.568, 18.277], [4.961, 7.709, 22.142], [2.71, 10.239, 17.666], [10.21, 4.211, 22.139], [1.027, 9.237, 18.307], [2.194, 2.46, 23.897], [10.351, 7.522, 18.362], [8.74, 4.209, 23.532], [6.077, 2.46, 22.434], [9.183, 4.216, 19.908], [9.886, 5.96, 23.955], [9.294, 7.603, 20.131], [5.535, 2.609, 20.353], [4.96, 4.209, 22.141], [2.236, 0.708, 21.942], [10.172, 4.551, 18.22], [0.825, 5.961, 22.429], [2.194, 9.464, 23.902], [3.488, 4.208, 23.53], [7.445, 2.463, 23.911], [7.488, 4.206, 21.948], [5.511, 9.308, 20.239], [4.24, 4.163, 20.09], [1.157, 5.94, 18.502], [7.488, 0.715, 21.948], [10.472, 0.44, 18.22], [7.487, 7.71, 21.947], [4.635, 9.459, 23.953], [3.488, 0.708, 23.527], [0.205, 2.45, 20.335], [6.074, 5.959, 22.431], [7.6, 4.238, 18.364], [3.489, 7.708, 23.531], [7.445, 9.463, 23.902], [4.943, 6.008, 20.298], [2.238, 4.212, 21.943], [4.288, 0.491, 15.53], [8.739, 7.709, 23.531], [9.888, 2.458, 23.952], [10.209, 0.709, 22.137], [9.076, 1.238, 11.476], [6.628, 2.738, 16.508], [4.635, 2.457, 23.956], [1.431, 4.74, 16.747], [2.932, 6.587, 17.161], [3.463, 4.431, 16.952], [7.445, 5.961, 23.904], [5.309, 5.753, 16.536], [0.432, 5.906, 20.369], [2.237, 7.71, 21.947], [0.825, 9.46, 22.427], [8.74, 0.709, 23.532], [8.73, 3.86, 10.566], [8.962, 4.998, 15.893], [2.211, 5.57, 12.686], [6.456, 4.446, 14.438], [4.95, 3.82, 18.25], [4.41, 7.25, 16.679], [4.181, 8.101, 15.312], [3.192, 4.803, 14.926], [2.357, 7.908, 19.236], [6.382, 7.033, 13.85], [6.739, 1.495, 12.384], [0.539, 8.987, 16.289], [8.34, 1.275, 13.353], [2.238, 2.556, 13.138], [10.376, 4.056, 16.159], [9.222, 0.274, 16.34], [5.784, 2.222, 14.535], [8.063, 8.84, 19.283], [8.56, 2.772, 13.811], [3.392, 9.679, 13.907], [3.796, 0.884, 17.066], [7.544, 0.491, 14.69]]}, "structure_after_r2SCAN": {"cell_angstrom": [10.5, 10.5, 29.0], "elements": "Si O O O O O O O O O Si O Si O O Si Si Si O O O O Si O O O O O Si O O Si O O O Si Si O O O O O O O O Si O Si O O Si Si Si O Si Si Si Si O O Si O O Si O O O Si O O Si O O O Hf Hf Hf O O Hf Hf O O O O Hf O O O Hf O O Hf O O O Hf O O Hf Hf Hf O Hf O O O O Hf O Hf O O O Hf Hf O O O O Hf O Hf O Hf O O O O Hf O O O O O O O Hf O O O O Hf Hf O O O O O V O O O O O O V Ca V Ca Ca O O Ca V O", "tags": "1011111110001011000010010010010011111100010010001011111110001100110001112112111111112222111212121212212112212222211121222121221212221121112112221111111111111111111111", "positions_angstrom": [[5.324, 0.537, 12.167], [1.604, 3.578, 8.454], [9.135, 1.762, 9.084], [0.637, 2.58, 10.658], [7.328, 5.411, 12.087], [8.375, 9.771, 9.73], [0.617, 3.995, 14.319], [6.148, 4.686, 9.889], [2.816, 9.388, 9.874], [5.848, 6.997, 8.817], [1.526, 3.075, 6.921], [8.261, 9.441, 5.19], [9.508, 2.453, 10.466], [1.726, 1.472, 6.856], [3.022, 2.331, 16.679], [0.117, 8.014, 14.889], [8.939, 3.014, 5.836], [4.393, 4.19, 6.863], [9.164, 0.213, 7.313], [5.529, 4.785, 5.805], [4.976, 0.222, 10.589], [5.599, 0.946, 6.019], [9.341, 0.075, 5.696], [0.874, 6.56, 14.807], [7.541, 5.536, 7.374], [2.897, 3.779, 6.258], [4.206, 1.476, 12.872], [0.413, 10.182, 5.434], [8.28, 0.438, 8.634], [1.005, 8.783, 13.715], [4.138, 5.215, 8.096], [7.196, 8.347, 5.822], [2.925, 3.711, 10.928], [7.977, 9.507, 12.403], [1.034, 7.286, 9.369], [1.674, 5.257, 14.243], [1.698, 8.599, 9.034], [1.831, 0.47, 12.736], [1.435, 9.415, 7.674], [3.192, 10.084, 5.785], [8.231, 4.339, 5.133], [4.82, 7.973, 18.045], [5.116, 2.912, 7.559], [6.744, 0.899, 8.348], [8.174, 6.364, 9.676], [7.1, 5.345, 5.815], [7.702, 2.66, 6.86], [7.386, 6.855, 8.318], [10.454, 9.6, 11.436], [7.171, 6.848, 5.134], [2.052, 2.834, 9.84], [4.998, 5.735, 9.358], [0.524, 10.107, 12.904], [5.442, 9.665, 13.05], [3.838, 0.109, 9.465], [7.621, 5.07, 10.556], [8.905, 10.0, 11.241], [1.708, 10.411, 6.417], [7.702, 8.119, 7.352], [9.097, 1.572, 5.044], [6.177, 5.459, 13.251], [4.746, 4.981, 12.56], [4.488, 10.1, 8.014], [6.295, 1.896, 7.157], [2.918, 1.488, 9.478], [9.032, 8.133, 14.586], [5.653, 8.899, 5.84], [4.717, 10.113, 6.405], [10.487, 3.394, 6.347], [9.914, 0.41, 13.787], [3.412, 5.139, 11.676], [3.88, 6.129, 10.473], [4.429, 5.814, 23.891], [9.962, 2.366, 16.231], [6.962, 4.508, 16.436], [5.868, 9.317, 22.365], [7.078, 8.736, 14.258], [8.079, 2.301, 19.931], [2.568, 4.551, 18.877], [9.419, 0.75, 19.857], [4.036, 7.711, 19.994], [5.076, 0.684, 18.042], [7.663, 0.575, 18.217], [8.195, 5.827, 20.136], [1.987, 5.816, 23.84], [0.617, 2.316, 22.359], [9.68, 9.316, 23.891], [4.753, 0.567, 22.073], [6.807, 8.9, 16.283], [6.516, 2.299, 18.58], [0.013, 9.314, 20.236], [10.002, 7.566, 22.077], [6.428, 9.442, 18.224], [4.754, 7.565, 22.078], [2.584, 10.122, 17.527], [10.003, 4.067, 22.075], [0.907, 9.112, 18.244], [1.987, 2.316, 23.833], [10.228, 7.398, 18.282], [8.534, 4.064, 23.468], [5.871, 2.316, 22.37], [9.054, 4.078, 19.847], [9.68, 5.815, 23.891], [9.167, 7.466, 20.052], [5.38, 2.465, 20.288], [4.753, 4.065, 22.077], [2.029, 0.564, 21.878], [10.056, 4.404, 18.143], [0.618, 5.817, 22.365], [1.987, 9.32, 23.838], [3.281, 4.063, 23.465], [7.238, 2.318, 23.847], [7.281, 4.061, 21.884], [5.353, 9.173, 20.17], [4.095, 4.023, 20.025], [1.02, 5.81, 18.432], [7.281, 0.571, 21.884], [10.349, 0.307, 18.172], [7.28, 7.566, 21.883], [4.428, 9.315, 23.889], [3.281, 0.564, 23.463], [0.06, 2.308, 20.266], [5.868, 5.814, 22.367], [7.472, 4.12, 18.333], [3.282, 7.564, 23.466], [7.238, 9.319, 23.838], [4.823, 5.863, 20.227], [2.031, 4.067, 21.879], [4.272, 0.365, 15.471], [8.532, 7.565, 23.467], [9.682, 2.314, 23.888], [10.002, 0.565, 22.073], [9.037, 1.215, 11.469], [6.52, 2.634, 16.465], [4.429, 2.313, 23.892], [1.321, 4.628, 16.658], [2.807, 6.48, 17.051], [3.357, 4.309, 16.887], [7.238, 5.817, 23.84], [5.186, 5.628, 16.482], [0.299, 5.764, 20.291], [2.03, 7.565, 21.883], [0.618, 9.316, 22.363], [8.534, 0.565, 23.468], [8.713, 3.847, 10.571], [8.846, 4.888, 15.844], [2.145, 5.489, 12.638], [6.392, 4.362, 14.405], [4.823, 3.681, 18.192], [4.289, 7.135, 16.594], [4.069, 8.01, 15.236], [3.072, 4.648, 14.846], [2.238, 7.785, 19.15], [6.276, 6.96, 13.829], [6.675, 1.436, 12.353], [0.413, 8.863, 16.239], [8.249, 1.194, 13.345], [2.228, 2.53, 13.17], [10.258, 3.946, 16.106], [9.118, 0.177, 16.305], [5.704, 2.143, 14.494], [7.913, 8.688, 19.213], [8.463, 2.694, 13.802], [3.334, 9.609, 13.852], [3.698, 0.763, 16.978], [7.43, 0.407, 14.662]]}, "run_times": ["melt and quench of 2 cells with the learned potential PET-MAD, 64 runs (166 atoms): 2,355 to 5,177 s each on 4 vCPUs (AMD EPYC, Intel Xeon).", "r²SCAN relaxation, 128 runs (166 atoms): 123 to 894 s each on 16 vCPUs (AMD EPYC, Intel Xeon).", "HSE06 single point, 4 runs (166 atoms): 862 to 1,132 s each on 16 vCPUs (Intel Xeon)."]}